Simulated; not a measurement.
{"formula": "Ca5Mg2Al", "space_group": "Pbam", "property": "plasma frequency and Fermi velocity", "method": {"name": "r²SCAN", "program": "The DFT code and BoltzTraP2 26.3.1", "known_error": "In our tests on 28 metals, its plasma frequencies missed the measured ones by 13% in the median and were mostly too high, most of all in the magnets Fe and FeSn, at 1.7 and 2.6 times the measured."}, "notes": ["BoltzTraP2 interpolated the bands from 1287 irreducible k-points. The sums over the Fermi surface are at 300 K, without spin–orbit coupling. The plasma frequency is Drude's, unscreened. All electrons are taken to have one mean free path λ, which isn't calculated. Correlations that make electrons heavier are left out."], "structure": {"cell": {"a": 7.052, "b": 13.596, "c": 5.448}, "sites": [["Ca", "2a", 0, 0, 0], ["Ca", "4g", 0.1172, 0.2752, 0], ["Ca", "4h", 0.1628, 0.6031, 0.5], ["Mg", "4h", 0.149, 0.8665, 0.5], ["Al", "2c", 0, 0.5, 0]], "relaxed_in": "r²SCAN", "starting_structure": "a calculated one from the Alexandria database"}, "values": {"plasma_frequency_eV": 2.75, "rms_fermi_velocity_1e5_m_per_s": 3.54, "resistivity_times_mean_free_path_1e-16_ohm_m2": 25.0, "lowest_plasma_frequency_eV": 2.55, "highest_plasma_frequency_eV": 2.86, "resistivity_times_mean_free_path_along_best_axis_1e-16_ohm_m2": 22.7, "resistivity_times_mean_free_path_along_worst_axis_1e-16_ohm_m2": 29.5}, "ground_state": {"method": "r²SCAN", "program": "dft", "energy_above_hull_meV_per_atom": 55, "magnetic_order": "none"}, "notes_on_the_results": {"notes": ["The plasma frequency is 2.86 eV along c, 2.83 along a and 2.55 along b, with a root mean square of 2.75. On their own k-mesh, these sums have 0.75 states per eV and atom at the Fermi level.", "The resistivity times λ is 22.7 × 10⁻¹⁶ Ω m² along c, 23.8 along a and 29.5 along b, with a harmonic mean of 25.0."]}, "run_times": {"this_property": ["r²SCAN single point with band energies, 9 runs (16 atoms, 80 k-points): from 11 s (bands at 195 k-points) to 80 s (bands at 1,287 k-points) on 16 vCPUs (AMD EPYC), summing to 4.7 min.", "BoltzTraP2, band interpolation and Boltzmann transport, 5 runs (16 atoms): from 2 s (11 bands, 40 irreducible k-points) to 11 s (12 bands, 1,287 irreducible k-points) on 4 vCPUs (AMD EPYC), summing to 23 s.", "Together these used 77 vCPU-minutes."]}}